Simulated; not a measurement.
{"formula": "Hf2FeCo3", "space_group": "R-3m", "property": "magnetic moments under pressure", "method": {"name": "r²SCAN, from cells of slightly less and more volume with the shape and atoms relaxed, at 0 K", "program": "dft", "known_error": "In our tests of r²SCAN on three strongly magnetic metals, the net moment's fall with pressure was within 12% of the measured one in two of them, but three times too small in YFe₂, and in 29 crystals whose d ln m/d ln V was 1 or more, another meta-GGA found no magnetic order in half, and typically differed by a factor of two in the rest."}, "notes": ["The values leave out spin–orbit coupling.", "The remaining notes are on the crystal's structure and ground state.", "r²SCAN puts the magnetic metals Cr, Fe and Co too low in energy beside many of their compounds, so one that has been made can seem unstable, most of all where that element is among its competing phases.", "r²SCAN can give a metal moments that are too large, or that the real one lacks, and can choose the wrong order."], "structure": {"cell": {"a": 4.953, "c": 11.766}, "sites": [["Hf", "6c", 0, 0, 0.3735], ["Fe", "3a", 0, 0, 0], ["Co", "9d", 0.5, 0, 0.5]], "relaxed_in": "r²SCAN", "starting_structure": "a calculated one from the Alexandria database"}, "values": {"log_moment_slope_with_log_volume": 1.37, "hydrostatic_bulk_modulus_GPa": 173}, "ground_state": {"method": "r²SCAN", "program": "dft", "energy_above_hull_meV_per_atom": 71, "magnetic_order": "ferromagnetic"}, "notes_on_the_results": {"notes": ["With 2% less and more volume (steps of 0.02 in ln V), and the shape and atoms relaxed, in the same magnetic order, the pressure changes by +3.58 and −3.33 GPa, which is a bulk modulus of 173 GPa. Each 1% of volume changes a by 0.33% and c by 0.33%.", "The integral of the spin density's size, which is 1.41 μB per atom, changes by −2.82% when squeezed and by +2.66% when stretched, so d ln m/d ln V is 1.37. The net moment changes by −0.090 and +0.068 μB per formula unit."]}, "run_times": {"this_property": ["r²SCAN relaxation in a fixed cell, 7 runs (6 atoms, 10×10×10 k-mesh, spin-polarised, 3 steps): 15 to 24 s each on 16 vCPUs (AMD EPYC), summing to 2.2 min."]}}